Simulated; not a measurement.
{"formula": "Fe3InSnS2", "space_group": "R-3m", "property": "optical response and colour of a metal", "method": {"name": "r²SCAN", "program": "dft", "known_error": "In our tests on 21 metals, its reflectance near 633 nm missed the measured one by 4 percentage points in the median, but by 19 to 28 in copper, TiN and AuAl₂, and in an earlier test by 38 in VN."}, "notes": ["The spectrum is that of independent particles, without local fields or spin–orbit coupling. The free electrons' damping isn't calculated, but taken as 0.1 eV. The transitions between bands are smeared by 0.1 eV, and their lifetimes, which would smooth peaks and dips, are left out.", "A reflectance is a flat surface's at normal incidence, and the colour is that of its mirror reflection in daylight. They and ε are means over polarisations. The film is free-standing and has that mean ε, and the sunlight is AM1.5G. The sphere is far smaller than the wavelength, and a value for a range is a mean over photon energy. The dip is the lowest clear local minimum from 390 to 750 nm, and its place is only rough.", "These are the figures of the magnetic order that is given, and can change much with that order. The plasma energy and colour can be far off if the moments are false.", "The lowest plasmon is taken as the first energy at which ε₁ rises through zero with an ε₂ under 2, or under 5 if that zero is sharp. The strongest peak of energy loss can lie far higher. Over 8 eV ε₁ often grazes zero, so the plasmon can be many eV wide, and another zero could have counted. Its energy hasn't been tested against measurement.", "The remaining notes are on the crystal's structure and ground state.", "r²SCAN can give a metal moments that are too large, or that the real one lacks, and can choose the wrong order.", "r²SCAN puts the magnetic metals Cr, Fe and Co too low in energy beside many of their compounds, so this crystal's energy above the hull may be too high."], "values": {"unscreened_plasma_energy_of_free_electrons_eV": 3.09, "least_unscreened_plasma_energy_over_polarisations_eV": 1.9, "polarisation_of_plasmon_and_onset": "across c", "lowest_plasmon_eV": 17.74, "interband_onset_eV": null, "reflectance_percent": {"450 nm": 41, "550 nm": 41, "633 nm": 45, "650 nm": 46}, "permittivity_at_633_nm": {"ε1": 2.4, "ε2": 11}, "dip_in_reflectance": {"wavelength_nm": 490, "reflectance_percent": 40}, "interband_ε2": {"0.5 eV": 32, "0.75 eV": 34, "1 eV": 34, "1.25 eV": 22, "1.5 eV": 15, "2 eV": 11, "3 eV": 12, "5 eV": 7.9}, "colour_CIELAB": {"L*": 71, "a*": 3, "b*": 2, "C*": 3}, "sunlight_absorbed_by_an_opaque_piece_percent": 51, "daylight_through_a_10_nm_film_percent": 38, "width_of_hyperbolic_range_eV": 0.0, "absorption_of_a_small_sphere_in_water_um2_per_um3": {"400 to 700 nm": 16, "700 to 1350 nm": 6.3}, "mean_interband_ε2_from_800_to_2500_nm": 28}, "structure": {"cell": {"a": 5.436, "c": 13.907}, "sites": [["Fe", "9d", 0.5, 0, 0.5], ["In", "3a", 0, 0, 0], ["Sn", "3b", 0, 0, 0.5], ["S", "6c", 0, 0, 0.282]], "relaxed_in": "r²SCAN", "starting_structure": "a calculated one, made by putting other elements into a structure from the Materials Project or the Crystallography Open Database and relaxing it with the learned potential PET-OMat"}, "ground_state": {"method": "r²SCAN", "program": "dft", "energy_above_hull_meV_per_atom": 126, "magnetic_order": "ferromagnetic"}, "notes_on_the_results": {"notes": ["The free electrons' plasma energy is 3.09 eV (3.5 across c and 1.9 along c). The plasmon is given for light polarised across c, where the crystal conducts best. That polarisation's ε₁ first rises through zero at 0.62 eV, but with an ε₂ of 45 that is too damped to count as a plasmon. The lowest zero that is sharp, or has little loss, is the plasmon at 17.74 eV.", "Up to 8 eV, the mean ε₂ of the transitions between bands has a local peak of 39 at 0.9 eV. For light polarised across c, the ε₂ of the transitions between bands is already over 1 at 0.3 eV, the lowest energy that is looked at, so no onset is given. A clear window, in which it stays under 1 just above the plasmon, is looked for only where the plasmon lies under 5 eV.", "At 633 nm, by axis, ε is −2.1 + 13i across c and 12 + 7.0i along c. Depending on the polarisation, it reflects 50% across c and 34% along c, a contrast of 16 points.", "The absorption of a small sphere of it in water has no strong, clear peak between 0.5 and 5 eV, but rises to 62 μm² per μm³ by 5 eV. The sphere's plasmon needs ε₁ near −3.5 and a small ε₂.", "From 0.91 eV to 2.19 eV, ε₁ is negative for one polarisation and positive for another, and that is the widest of several such stretches. But to count as hyperbolic it has to be larger in size than ε₂ in both, and no such range is 0.05 eV wide. Within that stretch it comes nearest at 1.44 eV, where ε is −8.6 + 22i across c and 7.9 + 9.9i along c."]}, "run_times": {"this_property": ["r²SCAN single point with independent-particle optics (7 atoms, 800 k-points, 100 bands, k·p interpolation between the k-points, spin-polarised): 2.2 min on 4 vCPUs (AMD EPYC)."]}}